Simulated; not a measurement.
{"formula": "Y6As3TeS2", "space_group": "C2/m", "property": "plasma frequency and Fermi velocity", "method": {"name": "r²SCAN", "program": "The DFT code and BoltzTraP2 26.3.1", "known_error": "In our tests on 28 metals, its plasma frequencies missed the measured ones by 13% in the median and were mostly too high, most of all in the magnets Fe and FeSn, at 1.7 and 2.6 times the measured."}, "notes": ["BoltzTraP2 interpolated the bands from 4483 irreducible k-points. The sums over the Fermi surface are at 300 K, without spin–orbit coupling. The plasma frequency is Drude's, unscreened. All electrons are taken to have one mean free path λ, which isn't calculated. Correlations that make electrons heavier are left out."], "structure": {"cell": {"a": 17.846, "b": 4.091, "c": 8.218, "beta": 103.29}, "sites": [["Y", "4i", 0.1671, 0, 0.0845], ["Y", "4i", 0.1752, 0, 0.5874], ["Y", "4i", 0.4983, 0, 0.2283], ["As", "2a", 0, 0, 0], ["As", "4i", 0.3361, 0, 0.6681], ["Te", "2c", 0, 0, 0.5], ["S", "4i", 0.3313, 0, 0.1642]], "relaxed_in": "r²SCAN", "starting_structure": "a calculated one from the Alexandria database"}, "values": {"plasma_frequency_eV": 4.05, "rms_fermi_velocity_1e5_m_per_s": 6.81, "resistivity_times_mean_free_path_1e-16_ohm_m2": 21.5, "lowest_plasma_frequency_eV": 3.57, "highest_plasma_frequency_eV": 4.55, "resistivity_times_mean_free_path_along_best_axis_1e-16_ohm_m2": 18.4, "resistivity_times_mean_free_path_along_worst_axis_1e-16_ohm_m2": 25.5}, "ground_state": {"method": "r²SCAN", "program": "dft", "energy_above_hull_meV_per_atom": 38, "magnetic_order": "none"}, "notes_on_the_results": {"notes": ["The plasma frequency is 4.55 eV at 3° from the normal to the bc plane, 3.96 along b and 3.57 at 3° from c, with a root mean square of 4.05. On their own k-mesh, these sums have 0.33 states per eV and atom at the Fermi level.", "The resistivity times λ is 18.4 × 10⁻¹⁶ Ω m² at 6° from the normal to the bc plane, 21.8 along b and 25.5 at 6° from c, with a harmonic mean of 21.5."]}, "run_times": {"this_property": ["r²SCAN single point with band energies, 11 runs (12 atoms, 160 k-points): from 11 s (bands at 82 k-points) to 60 s (bands at 1,495 k-points) on 16 vCPUs (AMD EPYC), summing to 5.8 min.", "BoltzTraP2, band interpolation and Boltzmann transport, 4 runs (12 atoms, 5 bands): from 4 s (82 irreducible k-points) to 10 s (1,453 irreducible k-points) on 4 vCPUs (AMD EPYC), summing to 23 s.", "BoltzTraP2, band interpolation and Boltzmann transport (12 atoms, 5 bands, 4,483 irreducible k-points): 42 s on 32 vCPUs (AMD EPYC).", "Together these used 2.0 vCPU-hours."]}}